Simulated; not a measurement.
{"formula": "Er2CoAl3", "space_group": "P6_3/mmc", "property": "orbital make-up of the electronic states", "method": {"name": "r²SCAN, with Löwdin's projections of the states", "program": "our DFT code", "known_error": "In our tests on 61 crystals, our DFT code and VASP agreed within 0.05 eV on a centre and 1 point on a share nine times in ten, but another choice of orbitals often changes a share by 10 to 60% of itself, and typically moves a centre by 0.1 eV, or by 0.3 for an early metal's d and 0.7 for a metal's p."}, "notes": ["Our DFT code projects the states on free atoms' orbitals, made orthogonal by Löwdin's method, and our own script averages over energy, so counts and shares are approximate.", "A shell's centre is the mean energy of the middle 80% of its filled states, over all its element's atoms, and its marks are the means around their 10% and 90% points. Its count includes its share of the bonds, so a formally empty shell has one too.", "Energies are from the Fermi level, and states are counted down to −12 eV, or −17 for Er 5d and Al 3p. A shell may have gaps between its marks, so its centre is a mean and needn't be a level. Weight in a distant band can pull a mark far out, and the centre too.", "Densities of states are of both spins, and are converged to about 5%, except beside narrow peaks and in dips. Those at the Fermi level are averaged over about 0.1 eV, so beside a steep edge they take in its tail.", "The rest of the states lies in shells that aren't named, such as most elements' outer s, or in no orbital, as between the atoms. Most metals' empty p shells aren't projected on, so their neighbours' counts and shares take in part of that weight.", "The d shell of Er is wide enough to take in part of the neighbours' states, so its weight in the filled states and at the Fermi level can be too high.", "The remaining notes are on the crystal's structure and ground state.", "Er is calculated as trivalent, with its 4f electrons held in the core, so their moment and levels are left out. Its PAW file is pslibrary's, regenerated with an added f projector that was set by agreement with VASP.", "r²SCAN can give a metal moments that are too large, or that the real one lacks, and can choose the wrong order."], "caution": "The crystal's structure or ground state is in some doubt; see the notes after the results.", "values": {"filled_shells": {"Er 5d": {"electrons_per_atom": 2.2, "centre_eV": -2.13, "lower_mark_eV": -5.5, "upper_mark_eV": -0.4}, "Co 3d": {"electrons_per_atom": 7.8, "centre_eV": -1.79, "lower_mark_eV": -3.0, "upper_mark_eV": -0.6}, "Al 3p": {"electrons_per_atom": 2.4, "centre_eV": -2.98, "lower_mark_eV": -6.7, "upper_mark_eV": -0.7}}, "states_at_the_fermi_level_per_eV_per_atom": 0.47, "mean_states_per_eV_per_atom_in_ranges_from_the_fermi_level": {"−1.5 to 0 eV": 0.81, "−0.3 to 0 eV": 0.46, "0 to 0.3 eV": 0.54, "0 to 1.5 eV": 0.65}, "shares_at_the_fermi_level_percent": {"Er 5d": 46, "Co 3d": 21, "Al 3p": 21, "the rest": 13}, "states_at_the_fermi_level_per_eV_per_atom_of_its_element": {"Er 5d": 0.64, "Co 3d": 0.58, "Al 3p": 0.19}}, "structure": {"cell": {"a": 5.429, "c": 8.592}, "sites": [["Er", "4f", "1/3", "2/3", 0.0582], ["Co", "2a", 0, 0, 0], ["Al", "6h", 0.8364, 0.6728, 0.25]], "relaxed_in": "r²SCAN", "starting_structure": "a calculated one from the Materials Project"}, "ground_state": {"method": "r²SCAN", "program": "our DFT code", "energy_above_hull_meV_per_atom": 0, "magnetic_order_without_4f_moments": "antiferromagnetic"}, "notes_on_the_results": {"notes": ["Within 1.5 eV of the Fermi level the density of states, per eV and atom and averaged over about 0.1 eV, is highest (1.10) at −1.05 eV. Within 1.5 eV of the Fermi level it is lowest (0.36) at the upper end of that range.", "The remaining notes are on the crystal's structure and ground state.", "Learned potentials relaxed some other structures of this formula and put them higher, and DFT didn't calculate them, so one may still be lower.", "A non-collinear magnetic order, of which none was calculated, is likely to be lower.", "In its magnetic order, a distortion strains the crystal by up to 0.3%, which is averaged out in the structure that is given."]}, "run_times": {"this_property": ["Our DFT code, r²SCAN single point with density of states (24 atoms, 112 k-points, 672-point k-mesh for the density of states, spin-polarised): 92 s on 16 vCPUs (AMD EPYC)."]}}